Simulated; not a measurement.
{"formula": "PdSn3", "space_group": "Cmcm", "property": "optical response and colour of a metal", "method": {"name": "r²SCAN", "program": "dft", "known_error": "In our tests on 21 metals, its reflectance near 633 nm missed the measured one by 4 percentage points in the median, but by 19 to 28 in copper, TiN and AuAl₂, and in an earlier test by 38 in VN."}, "notes": ["The spectrum is that of independent particles, without local fields or spin–orbit coupling. The free electrons' damping isn't calculated, but taken as 0.1 eV. The transitions between bands are smeared by 0.1 eV, and their lifetimes, which would smooth peaks and dips, are left out.", "A reflectance is a flat surface's at normal incidence, and the colour is that of its mirror reflection in daylight. They and ε are means over polarisations. The film is free-standing and has that mean ε, and the sunlight is AM1.5G. The sphere is far smaller than the wavelength, and a value for a range is a mean over photon energy.", "The lowest plasmon is taken as the first energy at which ε₁ rises through zero with an ε₂ under 2, or under 5 if that zero is sharp. The strongest peak of energy loss can lie far higher. Over 8 eV ε₁ often grazes zero, so the plasmon can be many eV wide, and another zero could have counted. Its energy hasn't been tested against measurement.", "The remaining notes are on the crystal's structure and ground state.", "r²SCAN puts grey tin, the reference for Sn, about 0.1 eV per atom too far below white tin, the metal (against the real difference in Mehl et al., arXiv:2010.07168). So a metal's formation energy can be about 0.1 eV too high for each Sn atom, as our fit to measured intermetallics also finds, with a wide scatter. That changes its energy above the hull only where elemental Sn is a competing phase."], "caution": "The crystal's structure or ground state is in some doubt; see the notes after the results.", "structure": {"cell": {"a": 4.173, "b": 10.446, "c": 8.564}, "sites": [["Pd", "4c", 0, 0.2302, 0.25], ["Sn", "4c", 0, 0.9228, 0.25], ["Sn", "8f", 0, 0.3583, 0.5443]], "relaxed_in": "r²SCAN", "starting_structure": "a calculated one from the Alexandria database"}, "values": {"unscreened_plasma_energy_of_free_electrons_eV": 6.57, "least_unscreened_plasma_energy_over_polarisations_eV": 6.29, "polarisation_of_plasmon_and_onset": "none, as they are those of the mean ε", "lowest_plasmon_eV": 13.73, "interband_onset_eV": null, "reflectance_percent": {"450 nm": 71, "550 nm": 72, "633 nm": 73, "650 nm": 73}, "permittivity_at_633_nm": {"ε1": -20, "ε2": 26}, "interband_ε2": {"0.5 eV": 118, "0.75 eV": 81, "1 eV": 61, "1.25 eV": 46, "1.5 eV": 34, "2 eV": 24, "3 eV": 12, "5 eV": 5.1}, "plasmonic_quality_−ε1/ε2_at_633_nm": 0.78, "colour_CIELAB": {"L*": 88, "a*": 0, "b*": 1, "C*": 1}, "sunlight_absorbed_by_an_opaque_piece_percent": 24, "daylight_through_a_10_nm_film_percent": 16, "width_of_hyperbolic_range_eV": 0.0, "absorption_of_a_small_sphere_in_water_um2_per_um3": {"400 to 700 nm": 10, "700 to 1350 nm": 2.6}, "mean_interband_ε2_from_800_to_2500_nm": 64}, "ground_state": {"method": "r²SCAN", "program": "dft", "energy_above_hull_meV_per_atom": 156, "magnetic_order": "none"}, "notes_on_the_results": {"notes": ["The free electrons' plasma energy is 6.57 eV (6.7 along a, 6.7 along b and 6.3 along c). With the transitions between bands, the lowest plasmon lies at 13.73 eV, where the mean ε₁ rises through zero and ε₂, with the free electrons' part, is 0.53.", "The mean ε₂ of the transitions between bands is already over 1 at 0.3 eV, the lowest energy that is looked at, so no onset is given. A clear window, in which it stays under 1 just above the plasmon, is looked for only where the plasmon lies under 5 eV.", "At 633 nm, by axis, ε is −16 + 31i along a, −31 + 25i along b and −13 + 20i along c. Depending on the polarisation, it reflects 71% along a, 81% along b and 68% along c, a contrast of 13 points.", "The absorption of a small sphere of it in water has no strong, clear peak between 0.5 and 5 eV, but rises to 82 μm² per μm³ by 5 eV. The sphere's plasmon needs ε₁ near −3.5 and a small ε₂.", "The remaining notes are on the crystal's structure and ground state.", "Another structure of this formula, a measured one (COD 1536193) in space group Cmce, lies 106 meV per atom below the crystal."]}, "run_times": {"this_property": ["r²SCAN single point with independent-particle optics (8 atoms, 384 k-points, 192-point k-mesh for the optics, 126 bands, k·p interpolation between the k-points): 2.3 min on 4 vCPUs (Intel Xeon)."]}}